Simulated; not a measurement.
{"formula": "KAg5Cl8", "space_group": "P-1", "property": "band gap", "method": {"name": "HSE06, without phonons or spin–orbit coupling", "program": "dft", "known_error": "We have no test on such magnets, and in our tests on 44 magnetic insulators of 3d metals HSE06 missed the measured gap by 0.7 eV on average."}, "notes": ["HSE06's band edges were sought on its k-mesh, at points where the ground state's bands lie at or near their edges, and where its own levels pointed to a narrower gap. So a place that symmetry doesn't fix is usually taken from those bands, and is only rough.", "Coordinates of k are in the reciprocal axes of the conventional cell.", "The remaining notes are on the crystal's structure and ground state.", "r²SCAN+rVV10 can choose the wrong magnetic order, or give one to a crystal that really has none."], "structure": {"cell": {"a": 4.023, "b": 8.788, "c": 9.761, "alpha": 74.48, "beta": 79.47, "gamma": 86.78}, "sites": [["K", "1a", 0, 0, 0], ["Ag", "1e", 0.5, 0.5, 0], ["Ag", "2i", 0.0841, 0.4401, 0.6924], ["Ag", "2i", 0.2123, 0.8344, 0.5909], ["Cl", "2i", 0.1176, 0.6716, 0.8459], ["Cl", "2i", 0.2712, -0.008, 0.33], ["Cl", "2i", 0.3015, 0.3484, 0.4625], ["Cl", "2i", 0.472, 0.7119, 0.1424]], "relaxed_in": "r²SCAN+rVV10", "starting_structure": "a calculated one from the Alexandria database"}, "values": {"band_gap_eV": 0.56, "gap_type": "indirect", "valence_top_at": "zone-boundary point k = (0, 0.5, 0)", "conduction_bottom_at": "near k = (0.29, −0.2, 0.05)", "least_direct_gap_eV": 0.61, "least_direct_gap_at": "near k = (−0.05, 0.5, 0.07)", "sizes_of_the_largest_moments_within_atomic_spheres_μB": {"Ag": 0.31, "Cl": 0.13}}, "ground_state": {"method": "r²SCAN+rVV10", "program": "dft", "energy_above_hull_meV_per_atom": 39, "band_gap_eV": 0.11, "magnetic_order": "antiferromagnetic"}, "run_times": {"this_property": ["HSE06 single point with band energies, 4 runs (14 atoms, 30 k-points, spin-polarised): from 63 s (bands at 7 k-points) to 2.8 min (bands at 13 k-points) on 16 vCPUs, summing to 6.4 min.", "PBEsol+U single point (14 atoms, 12 k-points, spin-polarised): 11 s on 4 vCPUs (AMD EPYC).", "HSE06 single point (14 atoms, 30 k-points, spin-polarised): 39 s on 16 vCPUs (AMD EPYC).", "Together these used 1.9 vCPU-hours."]}}